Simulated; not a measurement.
{"formula": "Ba4Ru3O10", "space_group": "Cmce", "property": "relaxed structure and ground state", "method": {"name": "vdW-DF-cx", "program": "VASP 6.6.1", "in_general": "The crystal is relaxed with density functional theory in VASP, a plane-wave PAW code, using vdW-DF-cx, a nonlocal van der Waals functional, with spin. DFT starts from a learned potential's guess (PET-MAD or PET-OMat) where that lies near the starting structure, and from the starting structure too where the guess goes far. A few collinear magnetic orders are tried wherever a moment survives, and the relaxation keeps the starting symmetry unless such an order lowers it. All this is at 0 K, for perfectly ordered crystals, without zero-point energy, spin–orbit coupling or a Hubbard U. VASP gives the energies, forces and stresses, and our own optimiser moves the atoms and the cell, with the stress corrected for the finite cutoff.", "caveats": ["The ground state's runs didn't search the filling of the open d or f shell, so a state of lower energy, perhaps with a gap, may have been missed."]}, "values": {"volume_Å3_per_atom": 14.43, "density_g_per_cm3": 6.85, "formation_energy_eV_per_atom": -2.083, "band_gap_eV": 0.0, "magnetic_order": "antiferromagnetic", "net_spin_moment_μB_per_formula_unit": 0.0, "largest_atomic_spin_moment_μB": 0.69}, "structure": {"cell": {"a": 5.721, "b": 13.212, "c": 12.982}, "sites": [["Ba", "8f", 0, 0.0351, 0.3619], ["Ba", "8f", 0, 0.2382, 0.111], ["Ru", "4a", 0, 0, 0], ["Ru", "8f", 0, 0.1247, 0.8502], ["O", "8e", 0.25, 0.3758, 0.25], ["O", "8f", 0, 0.0346, 0.1536], ["O", "8f", 0, 0.2293, 0.3544], ["O", "16g", 0.2307, 0.1114, 0.9658]], "relaxed_in": "vdW-DF-cx", "starting_structure": "a calculated one from the Materials Project", "before_relaxation": {"space_group": "Cmce", "cell": {"a": 5.823, "b": 13.325, "c": 13.107}, "sites": [["Ba", "8f", 0, 0.0352, 0.3616], ["Ba", "8f", 0, 0.2403, 0.1118], ["Ru", "4a", 0, 0, 0], ["Ru", "8f", 0, 0.1233, 0.8515], ["O", "8e", 0.25, 0.3796, 0.25], ["O", "8f", 0, 0.034, 0.1518], ["O", "8f", 0, 0.2334, 0.353], ["O", "16g", 0.2308, 0.1099, 0.9651]]}}, "notes_on_the_results": {"notes": ["Relaxed Ba₄Ru₃O₁₀: space group Cmce, 34 atoms in the primitive cell, 14.43 Å³ per atom, 6.85 g/cm³", "Neighbours: Ba1 has 10 O at 2.57 to 2.93 Å. Ba2 has 10 O at 2.71 to 3.16 Å [1 more O at 3.36 Å]. Ru1 has 6 O (4 at 2.03 and 2 at 2.05 Å) and 2 Ru at 2.55 Å [RuO₆ octahedron, angles 81 to 99°]. Ru2 has 6 O (3 at 1.93, 2 at 2.01 and 1 at 2.11 Å) and 1 Ru at 2.55 Å [RuO₆ octahedron, angles 82 to 95°]. O1 has 2 Ru at 1.93 Å (180° apart) and 4 Ba at 2.93 Å. O2 and O4 have 2 Ru at 2.01 to 2.11 Å (76 to 78° apart) and 4 Ba at 2.70 to 2.90 Å. O3 has 1 Ru at 1.93 Å and 4 Ba (1 at 2.57, 2 at 2.90 and 1 at 3.16 Å). The shortest Ba–Ru distance is 3.41 Å and Ba–Ba 3.70 Å.", "Formation energy: −2.083 eV per atom, from bcc Ba (space group Im-3m), hcp Ru (space group P6_3/mmc) and O₂ molecules.", "Magnetism: antiferromagnetic, with no net moment. Spins are opposed in all of the Ru2–Ru2 pairs at 3.87 Å and in all at 5.10 Å. The spins form alternating (001) layers, 2.6 to 3.9 Å apart. The pairs that O bridges at over 140° are Ru–O–Ru at 3.87 Å (180°), all opposed. The moments within atomic spheres, whose radii are about 0.4 of each atom's shortest bond and so grow with it, are Ru2 ±0.69, O2 ±0.04, O3 ±0.12, O4 ±0.05 μB.", "This is the lowest state found from eight collinear starts. On the structure relaxed from parallel spins, rougher runs with fewer k-points give the states these energies in meV per magnetic atom, by the share of Ru2–Ru2 pairs that are opposed: this order (all at 3.86 Å, all at 5.09 Å and all at 5.87 Å), −7.7; parallel (0.5 μB on Ru), 0; none at 3.86 Å, all at 5.09 Å and all at 5.87 Å (0.5 μB on Ru), +6.4; all at 3.86 Å, none at 5.09 Å and all at 5.87 Å (0.4 μB on Ru), +9.1. With each relaxed and with the full k-points, this state lies 15.6 meV per magnetic atom below parallel spins. The list leaves out further states, from +11.6 up. The atoms that count as magnetic here are 2/3 of the Ru.", "Band gap (vdW-DF-cx): none, or under 0.05 eV, as the valence and conduction bands touch or nearly do. The density of states at the Fermi level, averaged over about 0.1 eV, is 0.32 per eV per atom."]}, "run_times": {"this_calculation": ["The learned potential PET-MAD, first guess at the structure, which DFT may not use (34 atoms): 12 s on 4 vCPUs (AMD EPYC).", "VASP, vdW-DF-cx single point, 11 runs: from 3.3 min (34 atoms, 24 k-points, light settings) to 27 min (68 atoms, 12 k-points, spin-polarised, light settings) on 32 vCPUs, summing to 1.7 h.", "The learned potential PET-OMat, finite-difference Hessian to precondition DFT's relaxation, 2 runs (34 atoms): 14 to 16 s each on 4 vCPUs (AMD EPYC).", "VASP, vdW-DF-cx relaxation, 2 runs (34 atoms, 48 k-points, spin-polarised): 34 min (4 steps) and 49 min (5 steps) on 32 vCPUs (AMD EPYC).", "VASP, vdW-DF-cx single point with band energies (34 atoms, 120 k-points, bands at 128 k-points, spin-polarised): 78 min on 32 vCPUs (AMD EPYC).", "Together these used 142 vCPU-hours."]}}